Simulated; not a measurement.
{"formula": "AgTa3O8", "space_group": "Ibam", "property": "lattice thermal conductivity", "of": {"temperature_K": 300}, "method": {"name": "the phonons' Boltzmann equation with three-phonon, four-phonon and isotope scattering, and wave-like tunnelling between branches, on forces from r²SCAN", "program": "The DFT code, phono3py 4.13 and FourPhonon 1.3, with our own scripts for the force constants", "known_error": "In our test of r²SCAN near 300 K on 44 crystals that are bonded in three dimensions, it lay typically 13% above single crystals' measured values and 50% above polycrystals', and one in ten was off by a factor of 2."}, "notes": ["The crystal is taken as perfectly ordered, and any mixing of its elements on one kind of site, as in a solid solution, would usually lower the conductivity, and greatly if their masses differ widely.", "The conductivity is a mean over directions, for the perfect lattice as it is at 0 K, whether or not that survives to this temperature.", "The force constants were fitted to the forces in 58 randomly displaced supercells, with Born charges found by perturbation theory with r²SCAN.", "The strongest bonds set the cubic forces' share, which says little of a loosely held atom.", "The carriers' medians are weighted by the heat that each mode carries, and that of the free path needn't be the product of the other two. These medians follow whichever modes still carry the heat, so more scattering can raise them.", "Branches are counted from the lowest at each wavevector.", "The phonons' mesh has 210 wavevectors, and a listed mode's share of the heat is that of all its equivalent wavevectors together. The modes nearest Γ also stand for the longer waves that the mesh misses, so their shares, and those of the lowest frequencies, depend on the mesh.", "Tunnelling between branches is in the conductivity, and is left out of the shares of the heat and of the medians.", "An element's sites are numbered in the order in which the structure lists them.", "Wavevectors q are in the reciprocal axes of the conventional cell.", "The values leave out spin–orbit coupling.", "The remaining notes are on the crystal's structure and ground state.", "r²SCAN puts Cu's and Ag's filled d levels too high, so such a compound's gap is typically 0.8 to 1.5 eV too narrow, and can close."], "structure": {"cell": {"a": 7.283, "b": 10.523, "c": 6.956}, "sites": [["Ag", "4a", 0, 0, 0.25], ["Ta", "4b", 0.5, 0, 0.25], ["Ta", "8j", 0.2412, 0.2672, 0], ["O", "8j", 0.0066, 0.8242, 0], ["O", "8j", 0.1199, 0.4342, 0], ["O", "16k", 0.1891, 0.3545, 0.2961]], "relaxed_in": "r²SCAN", "starting_structure": "a calculated one from the Materials Project"}, "values": {"conductivity_W_per_m_K": 3.0, "conductivity_by_axis_W_per_m_K": {"a": 3.5, "b": 2.7, "c": 2.8}, "isotopically_pure_conductivity_W_per_m_K": 3.0, "conductivity_in_100_nm_grains_W_per_m_K": 2.7, "conductivity_by_axis_within_one_100_nm_grain_W_per_m_K": {"a": 3.2, "b": 2.4, "c": 2.5}, "frequency_below_which_heat_is_carried_in_100_nm_grains_cm-1": {"50%": 120, "90%": 586}, "percent_of_heat_by_the_lowest_three_branches_in_100_nm_grains": 24, "lattice_thermal_diffusivity_mm2_per_s": 1.1, "isochoric_heat_capacity_MJ_per_m3_K": 2.83, "heat_carriers": {"median_free_path_nm": 3.5, "median_speed_km_per_s": 2.3, "median_lifetime_ps": 1.9, "percent_of_heat_capacity_that_carries_half_the_heat": 4.7}, "frequency_below_which_heat_is_carried_cm-1": {"50%": 104, "90%": 523}, "percent_of_heat_by_frequency_cm-1": {"0 to 100": 47, "100 to 200": 23, "200 to 300": 9, "300 to 400": 7, "400 to 500": 3, "500 to 600": 2, "600 to 700": 4, "over 700": 5}, "percent_of_heat_by_branch": {"1": 11, "2": 15, "3": 3, "4": 0, "5": 6, "6": 3, "7 to 72": 62}, "modes_that_carry_the_most_heat": [{"branch": 5, "at": "q = (0, 1/3, 0)", "equivalent_wavevectors": 2, "frequency_cm-1": 62, "speed_km_per_s": 5.1, "lifetime_ps": 12, "percent_of_heat": 4.6}, {"branch": 2, "at": "q = (1/5, 0, 0)", "equivalent_wavevectors": 2, "frequency_cm-1": 33, "speed_km_per_s": 3.4, "lifetime_ps": 17, "percent_of_heat": 2.6}, {"branch": 2, "at": "q = (0, 0, 1/7)", "equivalent_wavevectors": 2, "frequency_cm-1": 19, "speed_km_per_s": 2.5, "lifetime_ps": 46, "percent_of_heat": 2.5}, {"branch": 2, "at": "q = (1/5, 1/3, 0)", "equivalent_wavevectors": 4, "frequency_cm-1": 42, "speed_km_per_s": 2.6, "lifetime_ps": 14, "percent_of_heat": 2.2}, {"branch": 1, "at": "q = (1/5, 0, 0)", "equivalent_wavevectors": 2, "frequency_cm-1": 25, "speed_km_per_s": 2.5, "lifetime_ps": 24, "percent_of_heat": 1.9}, {"branch": 1, "at": "q = (0, 1/3, 1/7)", "equivalent_wavevectors": 4, "frequency_cm-1": 32, "speed_km_per_s": 2.5, "lifetime_ps": 12, "percent_of_heat": 1.8}, {"branch": 2, "at": "q = (1/5, 0, 1/7)", "equivalent_wavevectors": 4, "frequency_cm-1": 37, "speed_km_per_s": 2.6, "lifetime_ps": 13, "percent_of_heat": 1.7}, {"branch": 1, "at": "q = (1/5, 0, 1/7)", "equivalent_wavevectors": 4, "frequency_cm-1": 36, "speed_km_per_s": 2.9, "lifetime_ps": 9.5, "percent_of_heat": 1.6}], "heat_capacity_weighted_anharmonic_linewidth_percent_of_frequency": 3.3, "cubic_forces_at_classical_thermal_displacements_percent_of_harmonic": 12, "four_phonon_percent_of_heat_carrying_phonons_scattering": 13, "tunnelling_percent_of_conductivity": 26}, "ground_state": {"method": "r²SCAN", "program": "dft", "energy_above_hull_meV_per_atom": 10, "magnetic_order": "none"}, "notes_on_the_results": {"notes": ["The conductivity would be 14% higher without four-phonon scattering, and unchanged in the relaxation-time approximation.", "Our own correction for the longest sound waves, which phono3py's mesh samples poorly, gives 8% of the conductivity.", "The grains' walls are taken to scatter every phonon. The conductivity in grains includes 0.77 W/(m K) of tunnelling, which was calculated again with the walls' scattering added to the modes' widths. The values by axis within one grain include tunnelling.", "Tunnelling isn't calculated again for the mean values without four-phonon scattering and with one isotope of each element, but is held at 0.76 W/(m K).", "By the fitted force constants, the lowest optical mode at Γ is 58 cm⁻¹, moving the atoms mostly along c, with 86% of its kinetic energy on Ag and 12% on Ta; and the lowest mode of the waves that double the cell, at q = (0, 1/2, 1/2), is 49 cm⁻¹, with 52% of its kinetic energy on Ta (38% on Ta2 and 13% on Ta1) and 42% on Ag. A mode can be low because its atoms are heavy, so these shares needn't show which atom is held most loosely.", "A separate calculation of its harmonic spectrum, by frozen waves, found no imaginary mode at its own wavevectors."]}, "run_times": {"this_property": ["Drawing of randomly displaced supercells: 2 s on 4 vCPUs (AMD EPYC).", "r²SCAN single point, 48 runs: from 9 s (120 atoms, 2 k-points) to 31 s (120 atoms, 2×2×2 k-mesh) on 16 vCPUs, summing to 12 min.", "r²SCAN single point, 14 runs: from 17 s (72 atoms, 4 k-points) to 27 s (96 atoms, 2 k-points) on 4 vCPUs (AMD EPYC), summing to 5.3 min.", "r²SCAN DFPT permittivity and Born charges with their ground state (24 atoms, 72 k-points, further k-points of its own for the field's response): 19 s on 16 vCPUs (AMD EPYC).", "phono3py and FourPhonon, phonon Boltzmann transport with three-phonon scattering and randomly sampled four-phonon processes, after a fit of force constants to given forces (24 atoms, 210 three-phonon q-points): 5.0 min on 16 vCPUs (AMD EPYC).", "Together these used 5.1 vCPU-hours."]}}